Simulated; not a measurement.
{"series": "Core levels of the products of the adsorption of Ta(NMe2)5 on Si(100)", "what_changes": "how the surface is ended", "about": "These values are gathered from the members' own records, and the series may have further members that aren't given here. A pair of members is compared in the methods that have both. The methods disagree on it if two put it in opposite orders, each by more than any stated margin, and it's otherwise too close to tell if one is within that margin. Signs are counted likewise. A percentage is null where the mean size is within the margin. Agreement between methods doesn't show that they're right.", "quantities": [{"quantity": "Ta 4f7/2 binding energy from the clean face's vacuum level, in eV", "methods_and_checks": ["Plane-wave PAW DFT in VASP 6.6.1, as the difference of total energies with and without a core hole, corrected on a surface for the hole's periodic images. Each functional takes the same structure, which r²SCAN+rVV10 in our DFT code relaxed, mostly from a learned potential's proposal. Each element's binding energies are tied to one measured line, so the functionals' agreement on their size shows little, and it's their changes between members that test them. The runs have a frozen core, and on our test molecules r²SCAN's 2p shifts of Al, Si, P and S were on average 6 to 7% larger than all-electron PySCF's, by up to 0.6 eV, and some metals' were off by as large a share or more. A small shift whose initial- and final-state parts nearly cancel can be off by a larger one. A member with unlike atoms of an element gives the sort that its note names. Unless the quantity names an element, that atom can be of another element from one member to the next, as the one that binds comes first. Outside metals each face has its own zero, its vacuum level, so a change of binding energy between faces includes that of their potentials, and spectra wouldn't show it as it stands. Members can differ in their site and coverage, and their own records have the known errors."], "members": [{"member": "bare Si(100), with buckled dimers (p(2×2))", "note": "4f7/2 of Ta in C8H24N4Ta, bonded to 4 N, and to Si of the surface; its own record has a doubt; its sort is unchecked against measurements. Its energy was slow to settle, probably as electrons drifted into a level that the hole pulls down, so every functional's value may include some or all of that transfer.", "HSE06": 30.1, "PBEsol": 29.67}, {"member": "Si(100)-(2×1), with one F on each dimer atom", "note": "4f7/2 of Ta in C8H24N4Ta, bonded to 4 N, and to F of the surface; its sort is unchecked against measurements", "r²SCAN": 30.33, "HSE06": 30.3, "PBEsol": 29.8}]}, {"quantity": "shift from free Ta(NMe2)5's Ta bonded to 5 N, in eV", "methods_and_checks": ["Plane-wave PAW DFT in VASP 6.6.1, as the difference of total energies with and without a core hole, corrected on a surface for the hole's periodic images. Each functional takes the same structure, which r²SCAN+rVV10 in our DFT code relaxed, mostly from a learned potential's proposal. Each element's binding energies are tied to one measured line, so the functionals' agreement on their size shows little, and it's their changes between members that test them. The runs have a frozen core, and on our test molecules r²SCAN's 2p shifts of Al, Si, P and S were on average 6 to 7% larger than all-electron PySCF's, by up to 0.6 eV, and some metals' were off by as large a share or more. A small shift whose initial- and final-state parts nearly cancel can be off by a larger one. A member with unlike atoms of an element gives the sort that its note names. Unless the quantity names an element, that atom can be of another element from one member to the next, as the one that binds comes first. Outside metals each face has its own zero, its vacuum level, so a change of binding energy between faces includes that of their potentials, and spectra wouldn't show it as it stands. Members can differ in their site and coverage, and their own records have the known errors."], "members": [{"member": "bare Si(100), with buckled dimers (p(2×2))", "note": "4f7/2 of Ta in C8H24N4Ta, bonded to 4 N, and to Si of the surface; counted from free Ta(NMe2)5's Ta bonded to 5 N; its own record has a doubt; its sort is unchecked against measurements. Its energy was slow to settle, probably as electrons drifted into a level that the hole pulls down, so every functional's value may include some or all of that transfer.", "HSE06": 0.76, "PBEsol": 0.77}, {"member": "Si(100)-(2×1), with one F on each dimer atom", "note": "4f7/2 of Ta in C8H24N4Ta, bonded to 4 N, and to F of the surface; counted from free Ta(NMe2)5's Ta bonded to 5 N; its sort is unchecked against measurements", "r²SCAN": 0.95, "HSE06": 0.96, "PBEsol": 0.9}]}, {"quantity": "N 1s binding energy from the clean face's vacuum level, in eV", "methods_and_checks": ["Plane-wave PAW DFT in VASP 6.6.1, as the difference of total energies with and without a core hole, corrected on a surface for the hole's periodic images. Each functional takes the same structure, which r²SCAN+rVV10 in our DFT code relaxed, mostly from a learned potential's proposal. Each element's binding energies are tied to one measured line, so the functionals' agreement on their size shows little, and it's their changes between members that test them. The runs have a frozen core, and on our test molecules r²SCAN's 2p shifts of Al, Si, P and S were on average 6 to 7% larger than all-electron PySCF's, by up to 0.6 eV, and some metals' were off by as large a share or more. A small shift whose initial- and final-state parts nearly cancel can be off by a larger one. A member with unlike atoms of an element gives the sort that its note names. Unless the quantity names an element, that atom can be of another element from one member to the next, as the one that binds comes first. Outside metals each face has its own zero, its vacuum level, so a change of binding energy between faces includes that of their potentials, and spectra wouldn't show it as it stands. Members can differ in their site and coverage, and their own records have the known errors."], "members": [{"member": "bare Si(100), with buckled dimers (p(2×2))", "note": "1s of N in C2H6N, bonded to 2 C, and to Si of the surface; its sort is unchecked against measurements", "r²SCAN": 403.43, "HSE06": 403.4, "PBEsol": 403.49}, {"member": "Si(100)-(2×1), with one F on each dimer atom", "note": "1s of N in C2H6N, bonded to 2 C, and to Si of the surface; its sort is unchecked against measurements", "r²SCAN": 404.03, "HSE06": 404.08, "PBEsol": 404.13}], "agreement": {"margin": 0.1, "all methods": {"on_each_member's_sign": {"agree": 2, "disagree": 0}, "on_each_pair's_order": {"agree": 1, "disagree": 0}}, "HSE06 against r²SCAN": {"on_each_member's_sign": {"agree": 2, "disagree": 0}, "on_each_pair's_order": {"agree": 1, "disagree": 0}, "mean_difference": 0.01, "mean_absolute_difference_as_percent_of_the_mean_size": 0.0, "mean_absolute_difference_in_changes_between_members_as_percent_of_their_mean_size": 13.3}, "PBEsol against r²SCAN": {"on_each_member's_sign": {"agree": 2, "disagree": 0}, "on_each_pair's_order": {"agree": 1, "disagree": 0}, "mean_difference": 0.08, "mean_absolute_difference_as_percent_of_the_mean_size": 0.0, "mean_absolute_difference_in_changes_between_members_as_percent_of_their_mean_size": 6.7}}}, {"quantity": "shift from free Ta(NMe2)5's N bonded to 2 C and Ta, in eV", "methods_and_checks": ["Plane-wave PAW DFT in VASP 6.6.1, as the difference of total energies with and without a core hole, corrected on a surface for the hole's periodic images. Each functional takes the same structure, which r²SCAN+rVV10 in our DFT code relaxed, mostly from a learned potential's proposal. Each element's binding energies are tied to one measured line, so the functionals' agreement on their size shows little, and it's their changes between members that test them. The runs have a frozen core, and on our test molecules r²SCAN's 2p shifts of Al, Si, P and S were on average 6 to 7% larger than all-electron PySCF's, by up to 0.6 eV, and some metals' were off by as large a share or more. A small shift whose initial- and final-state parts nearly cancel can be off by a larger one. A member with unlike atoms of an element gives the sort that its note names. Unless the quantity names an element, that atom can be of another element from one member to the next, as the one that binds comes first. Outside metals each face has its own zero, its vacuum level, so a change of binding energy between faces includes that of their potentials, and spectra wouldn't show it as it stands. Members can differ in their site and coverage, and their own records have the known errors."], "members": [{"member": "bare Si(100), with buckled dimers (p(2×2))", "note": "1s of N in C2H6N, bonded to 2 C, and to Si of the surface; counted from free Ta(NMe2)5's N bonded to 2 C and Ta (the mean of 5 such atoms, at 402.88 eV in r²SCAN, which lie from 402.74 to 403.32); its sort is unchecked against measurements", "r²SCAN": 0.54, "HSE06": 0.46, "PBEsol": 0.43}, {"member": "Si(100)-(2×1), with one F on each dimer atom", "note": "1s of N in C2H6N, bonded to 2 C, and to Si of the surface; counted from free Ta(NMe2)5's N bonded to 2 C and Ta (the mean of 5 such atoms, at 402.88 eV in r²SCAN, which lie from 402.74 to 403.32); its sort is unchecked against measurements", "r²SCAN": 1.14, "HSE06": 1.14, "PBEsol": 1.07}], "agreement": {"margin": 0.1, "all methods": {"on_each_member's_sign": {"agree": 2, "disagree": 0}, "on_each_pair's_order": {"agree": 1, "disagree": 0}}, "HSE06 against r²SCAN": {"on_each_member's_sign": {"agree": 2, "disagree": 0}, "on_each_pair's_order": {"agree": 1, "disagree": 0}, "mean_difference": -0.04, "mean_absolute_difference_as_percent_of_the_mean_size": 4.8, "mean_absolute_difference_in_changes_between_members_as_percent_of_their_mean_size": 13.3}, "PBEsol against r²SCAN": {"on_each_member's_sign": {"agree": 2, "disagree": 0}, "on_each_pair's_order": {"agree": 1, "disagree": 0}, "mean_difference": -0.09, "mean_absolute_difference_as_percent_of_the_mean_size": 10.7, "mean_absolute_difference_in_changes_between_members_as_percent_of_their_mean_size": 6.7}}}, {"quantity": "C 1s binding energy from the clean face's vacuum level, in eV", "methods_and_checks": ["Plane-wave PAW DFT in VASP 6.6.1, as the difference of total energies with and without a core hole, corrected on a surface for the hole's periodic images. Each functional takes the same structure, which r²SCAN+rVV10 in our DFT code relaxed, mostly from a learned potential's proposal. Each element's binding energies are tied to one measured line, so the functionals' agreement on their size shows little, and it's their changes between members that test them. The runs have a frozen core, and on our test molecules r²SCAN's 2p shifts of Al, Si, P and S were on average 6 to 7% larger than all-electron PySCF's, by up to 0.6 eV, and some metals' were off by as large a share or more. A small shift whose initial- and final-state parts nearly cancel can be off by a larger one. A member with unlike atoms of an element gives the sort that its note names. Unless the quantity names an element, that atom can be of another element from one member to the next, as the one that binds comes first. Outside metals each face has its own zero, its vacuum level, so a change of binding energy between faces includes that of their potentials, and spectra wouldn't show it as it stands. Members can differ in their site and coverage, and their own records have the known errors."], "members": [{"member": "bare Si(100), with buckled dimers (p(2×2))", "note": "1s of C in C8H24N4Ta, bonded to 3 H and N; its sort is unchecked against measurements", "r²SCAN": 291.36, "HSE06": 291.37, "PBEsol": 291.23}, {"member": "Si(100)-(2×1), with one F on each dimer atom", "note": "1s of C in C2H6N, bonded to 3 H and N; its sort is unchecked against measurements", "r²SCAN": 291.18, "HSE06": 291.21, "PBEsol": 291.09}], "agreement": {"margin": 0.1, "all methods": {"on_each_member's_sign": {"agree": 2, "disagree": 0}, "on_each_pair's_order": {"agree": 1, "disagree": 0}}, "HSE06 against r²SCAN": {"on_each_member's_sign": {"agree": 2, "disagree": 0}, "on_each_pair's_order": {"agree": 1, "disagree": 0}, "mean_difference": 0.02, "mean_absolute_difference_as_percent_of_the_mean_size": 0.0, "mean_absolute_difference_in_changes_between_members_as_percent_of_their_mean_size": 11.1}, "PBEsol against r²SCAN": {"on_each_member's_sign": {"agree": 2, "disagree": 0}, "on_each_pair's_order": {"agree": 1, "disagree": 0}, "mean_difference": -0.11, "mean_absolute_difference_as_percent_of_the_mean_size": 0.0, "mean_absolute_difference_in_changes_between_members_as_percent_of_their_mean_size": 22.2}}}, {"quantity": "shift from free Ta(NMe2)5's C bonded to 3 H and N, in eV", "methods_and_checks": ["Plane-wave PAW DFT in VASP 6.6.1, as the difference of total energies with and without a core hole, corrected on a surface for the hole's periodic images. Each functional takes the same structure, which r²SCAN+rVV10 in our DFT code relaxed, mostly from a learned potential's proposal. Each element's binding energies are tied to one measured line, so the functionals' agreement on their size shows little, and it's their changes between members that test them. The runs have a frozen core, and on our test molecules r²SCAN's 2p shifts of Al, Si, P and S were on average 6 to 7% larger than all-electron PySCF's, by up to 0.6 eV, and some metals' were off by as large a share or more. A small shift whose initial- and final-state parts nearly cancel can be off by a larger one. A member with unlike atoms of an element gives the sort that its note names. Unless the quantity names an element, that atom can be of another element from one member to the next, as the one that binds comes first. Outside metals each face has its own zero, its vacuum level, so a change of binding energy between faces includes that of their potentials, and spectra wouldn't show it as it stands. Members can differ in their site and coverage, and their own records have the known errors."], "members": [{"member": "bare Si(100), with buckled dimers (p(2×2))", "note": "1s of C in C8H24N4Ta, bonded to 3 H and N; counted from free Ta(NMe2)5's C bonded to 3 H and N; its sort is unchecked against measurements", "r²SCAN": 0.69, "HSE06": 0.68, "PBEsol": 0.58}, {"member": "Si(100)-(2×1), with one F on each dimer atom", "note": "1s of C in C2H6N, bonded to 3 H and N; counted from free Ta(NMe2)5's C bonded to 3 H and N; its sort is unchecked against measurements", "r²SCAN": 0.51, "HSE06": 0.52, "PBEsol": 0.45}], "agreement": {"margin": 0.1, "all methods": {"on_each_member's_sign": {"agree": 2, "disagree": 0}, "on_each_pair's_order": {"agree": 1, "disagree": 0}}, "HSE06 against r²SCAN": {"on_each_member's_sign": {"agree": 2, "disagree": 0}, "on_each_pair's_order": {"agree": 1, "disagree": 0}, "mean_difference": 0.0, "mean_absolute_difference_as_percent_of_the_mean_size": 1.7, "mean_absolute_difference_in_changes_between_members_as_percent_of_their_mean_size": 11.1}, "PBEsol against r²SCAN": {"on_each_member's_sign": {"agree": 2, "disagree": 0}, "on_each_pair's_order": {"agree": 1, "disagree": 0}, "mean_difference": -0.085, "mean_absolute_difference_as_percent_of_the_mean_size": 14.2, "mean_absolute_difference_in_changes_between_members_as_percent_of_their_mean_size": 27.8}}}, {"quantity": "shift from the substrate's own line, of a surface atom that the species has changed, in eV", "methods_and_checks": ["Plane-wave PAW DFT in VASP 6.6.1, as the difference of total energies with and without a core hole, corrected on a surface for the hole's periodic images. Each functional takes the same structure, which r²SCAN+rVV10 in our DFT code relaxed, mostly from a learned potential's proposal. Each element's binding energies are tied to one measured line, so the functionals' agreement on their size shows little, and it's their changes between members that test them. The runs have a frozen core, and on our test molecules r²SCAN's 2p shifts of Al, Si, P and S were on average 6 to 7% larger than all-electron PySCF's, by up to 0.6 eV, and some metals' were off by as large a share or more. A small shift whose initial- and final-state parts nearly cancel can be off by a larger one. A member with unlike atoms of an element gives the sort that its note names. Unless the quantity names an element, that atom can be of another element from one member to the next, as the one that binds comes first. Outside metals each face has its own zero, its vacuum level, so a change of binding energy between faces includes that of their potentials, and spectra wouldn't show it as it stands. Members can differ in their site and coverage, and their own records have the known errors."], "members": [{"member": "bare Si(100), with buckled dimers (p(2×2))", "note": "2p3/2 of surface Si bonded to 3 Si, and to N of the species; its sort is unchecked against measurements", "r²SCAN": 0.55, "HSE06": 0.56, "PBEsol": 0.47}, {"member": "Si(100)-(2×1), with one F on each dimer atom", "note": "2p3/2 of surface Si bonded to 3 Si, and to N of the species; its own record has a doubt; its sort is unchecked against measurements. Its energy was slow to settle, probably as electrons drifted into a level that the hole pulls down, so every functional's value may include some or all of that transfer.", "HSE06": 0.63, "PBEsol": 0.56}]}]}